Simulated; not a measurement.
{"formula": "BiCrF5", "space_group": "C2/c", "property": "orbital make-up of the electronic states", "method": {"name": "r²SCAN+U (U = 1 eV on Cr), with Löwdin's projections of the states", "program": "our DFT code", "known_error": "In our tests on eleven compounds of Cr to Ni, VASP's U, which acts on other orbitals than our DFT code's, gave the d states 1 to 9 points more of the valence edge, in one made the lowest empty state another band's, and moved the d states' centre up by up to 0.4 eV and the anion's p down by up to 0.6 in the five where those were compared, while another choice of orbitals often changes a share by 10 to 60% of itself."}, "notes": ["Our DFT code projects the states on free atoms' orbitals, made orthogonal by Löwdin's method, and our own script averages over energy, so counts and shares are approximate.", "A shell's centre is the mean energy of the middle 80% of its filled states, over all its element's atoms, and its marks are the means around their 10% and 90% points. Its count includes its share of the bonds, so a formally empty shell has one too.", "What a shell has below the lowest energy that is counted, as in the 2s bands of N, O and F, is left out, so its count can be short.", "Energies are from the valence-band top, and states are counted down to −12 eV, or −17 for Bi 6s. A shell may have gaps between its marks, so its centre is a mean and needn't be a level. Weight in a distant band can pull a mark far out, and the centre too.", "The U lowers the filled states of the shell that it acts on and raises the empty ones, so these figures depend on its size.", "The shares of the highest filled and the lowest empty state are means over any states that are degenerate with them. Those within 0.3 eV can differ, since a flatter band nearby can outweigh that state.", "The rest of the states lies in shells that aren't named, such as most elements' outer s, or in no orbital, as between the atoms. Most metals' empty p shells aren't projected on, so their neighbours' counts and shares take in part of that weight.", "These states are calculated without spin–orbit coupling, which would split Bi 6p.", "The remaining notes are on the crystal's structure and ground state.", "In our tests on five chlorides and bromides, the gap in r²SCAN with a U was up to 1.5 eV too narrow. We have tested no fluoride, whose gap may be several eV too narrow.", "With spin–orbit coupling a gap in r²SCAN+U is usually too narrow, so it needn't be nearer the real one than the gap without.", "r²SCAN+U can choose the wrong magnetic order, or give one to a crystal that really has none."], "caution": "The crystal's structure or ground state is in some doubt; see the notes after the results.", "values": {"filled_shells": {"Bi 6s": {"electrons_per_atom": 1.9, "centre_eV": -10.05, "lower_mark_eV": -12.2, "upper_mark_eV": -3.7}, "Bi 6p": {"electrons_per_atom": 0.9, "centre_eV": -7.14, "lower_mark_eV": -7.7, "upper_mark_eV": -4.8}, "Cr 3d": {"electrons_per_atom": 4.3, "centre_eV": -1.45, "lower_mark_eV": -6.3, "upper_mark_eV": -0.1}, "F 2p": {"electrons_per_atom": 5.6, "centre_eV": -5.84, "lower_mark_eV": -7.4, "upper_mark_eV": -4.6}}, "shares_within_0.3_eV_of_the_valence_band_top_percent": {"Cr 3d": 82, "F 2p": 9, "Bi 6p": 2, "the rest": 7}, "shares_within_0.3_eV_of_the_conduction_band_bottom_percent": {"Cr 3d": 54, "Bi 6p": 28, "F 2p": 7, "the rest": 12}, "shares_of_the_highest_filled_state_percent": {"Cr 3d": 82, "F 2p": 10, "Bi 6s": 1, "Bi 6p": 1, "the rest": 7}, "shares_of_the_lowest_empty_state_percent": {"Cr 3d": 61, "Bi 6p": 23, "F 2p": 4, "the rest": 11}}, "structure": {"cell": {"a": 9.121, "b": 7.379, "c": 7.493, "beta": 113.82}, "sites": [["Bi", "4e", 0, 0.4485, 0.25], ["Cr", "4a", 0, 0, 0], ["F", "4e", 0, 0.0986, 0.25], ["F", "8f", 0.0011, 0.3264, 0.945], ["F", "8f", 0.2351, 0.0117, 0.6198]], "relaxed_in": "r²SCAN+U (U = 1 eV on Cr)", "starting_structure": "a calculated one from the Alexandria database"}, "ground_state": {"method": "r²SCAN+U", "program": "our DFT code", "energy_above_hull_meV_per_atom": 136, "magnetic_order": "antiferromagnetic"}, "notes_on_the_results": {"notes": ["The remaining notes are on the crystal's structure and ground state.", "The electrons with a U may settle in several states, and this is the lowest that a search found in this cell."]}, "run_times": {"this_property": ["Our DFT code, r²SCAN+U single point with density of states (28 atoms, 60 k-points, 400-point k-mesh for the density of states, spin-polarised): 3.2 min on 16 vCPUs (AMD EPYC)."]}}